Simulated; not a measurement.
{"title": "Solution and diffusion of B in amorphous Ti₄₂Si₈N₅₀", "host": "amorphous Ti₄₂Si₈N₅₀", "guest": "B", "method": "Plane-wave PAW DFT in VASP 6.6.1, as means over periodic cells of 100 to 120 atoms that learned potentials quenched. The learned potential PET-MAD-S 1.6 mapped the guest's sites and hops. r²SCAN chose among them, and relaxed the lowest site and the highest saddle. PBEsol and RPBE are single points on those structures, scaled to their own volumes of the host, and may themselves prefer others. The searches, relaxations and vibrations used 400 eV, the k-point (¼, ¼, ¼), Gaussian smearing of 0.15 eV and, for most elements, cheaper PAW files. The final single points used 500 eV, a shifted 2×2×2 mesh and smearing of 0.1 eV, extrapolated to none, with the files B_GW, N_GW_new, Si, Ti_sv. Atoms were moved without spin. r²SCAN's final run was repeated from starting moments for the glass alone, and for another structure if that or a rough test of its own gained over 0.01 eV. The lower counts, and the other methods have no spin. r²SCAN favours moments, so a few μB in a cell needn't mean that the real glass is magnetic. The potential's own forces on the glass alone were subtracted from it, and we added weak springs against the glass's rearrangements, which it puts too low. Sites and tops were ranked by DFT's single points, less the potential's estimate of their further relaxation, and it also chose the steps of DFT's relaxations. The highest saddle was converged on DFT's forces, has a negative curvature along its mode, and was relaxed to both sides. The energies of the other sites and tops are r²SCAN's single points at structures that the potential relaxed, and so are too high, and can lie over the converged saddle. The chain's neighbours and jumps are all the potential's, and its sample of places is spread evenly over the potential's ranking.", "lab_check": "This sort of case hasn't been checked against measurements. For H in metallic glasses, the same calculation mostly gave barriers that were too high, by 30 to 80%, and too low a D.", "known_errors": "Six cells with H, O or F were repeated in r²SCAN in four ways: on a 3×3×3 mesh, at 600 eV with more exact PAW files, relaxed on the final settings, and in a second program (our DFT code). The activation energy of diffusion moved by at most 0.08 eV or 6%, and the solution energy by at most 0.03 eV or 14% for H, and 0.11 eV or 3% for O and F. The search can err by more. A harder map, from another seed, changed neither energy in three cells with H. In six with O or F it left the solution energy alone, and changed the activation energy by −7 to +3%, or once by −13% through a fall of the glass's own. In three with Cl it moved the solution energy by −0.9 to +0.2 eV (up to 70%), and the activation energy by −8 to +39%. Relaxing four more sites in DFT gave a lower total energy in 2 of 12 cells with O or F, by 8 and 24% of the activation energy, perhaps through falls of the glass's own. No other guest had these tests. They came before a further search, with the guest in each host atom's place, which a cell names if it had it. Between the cells of one glass, the activation energy of diffusion has a standard deviation of about 15%. The solution energy's is 0.06 eV for H in alloys and 0.2 eV in nitrides and carbides (of a typical 0.4 eV), 0.2 to 0.3 eV for N, O and F (about 10%), 0.3 to 0.4 eV for B, C and Cl (35 to 50%), and 0.2, 0.45 and 0.7 eV for He, S and Ar (about 20%). Br's is 0.7 eV, as large as its typical value. A smaller difference between two hosts may be chance.", "the_host": {"cells": "3 periodic cells with no surface, chosen from four or five for a low energy and no strong Bragg peak, though so small a cell can be partly ordered or demixed. Learned potentials quenched them from the melt (NEP89, under 1 GPa, at about 100 and 400 K/ps; PET-MAD-S 1.6 at about 200 K/ps), with springs to keep hot anions from pairing. The learned PET-MAD-S 1.6 annealed each briefly and kept whichever of 560 or more local disturbances, swaps of unlike atoms among them, lowered it, and r²SCAN relaxed it to about zero stress, in our DFT code, which also gave its density and modulus. Such a glass can still settle further, and a deposited film can be more porous, less pure or crystalline.", "atoms_in_a_cell": {"N": 60, "Si": 10, "Ti": 50}, "density_g_cm3": 4.37, "rough_bulk_modulus_GPa": 180.0, "N_within_2.2_Å_of_a_Si_by_cell": [3.3, 2.3, 3.1]}, "definitions": "The guest is one added, neutral atom in a cell of fixed size. No atom is taken out, so a slow reaction with the film could end lower. Its solution energy is that of the lowest site found, over the glass and one atom's share of α-rhombohedral B, in the same method. The activation energy of permeation is that of the highest saddle on the lowest chain of hops found that repeats without end, in whichever direction is easiest, from the same zero, and can be negative. That of diffusion is the difference of the two. Both are for a dilute guest that has found the lowest site, with no pores, surfaces or other guests, and none of the three includes vibrations. A chain restores the glass once in each period, so any easier way that leaves it changed, as by trading places with its atoms, is missed. Sites at which the potential shows that the glass has had a fall of its own aren't used. Where DFT still finds that the glass's moves at the site or the saddle lower it without the guest, that energy counts from the lower glass. The guest's own damage can hide such a fall, and none is taken out of the total energies of the chain and the other places. Vibrations are the guest's own, harmonic, with the host held, and at the saddle the two highest count. All three can be real there, since the unstable mode also moves the host. A zero-point term is to be added to its energy. D can be off by several orders of magnitude, and by most when cold. It's the chain's mean squared jump times the quantum harmonic rate from the lowest site over the highest saddle, with no tunnelling, no other sites filled and no other saddles. Its mean over the cells is geometric. A partial volume comes from the rise in pressure and the host's rough bulk modulus, and so does the estimated change at a relaxed volume, which isn't included in any value. Neighbours are at most 15% farther than the nearest atom, or 28% once each distance is divided by the sum of the two covalent radii. atoms_near gives the x, y and z from the guest, in Å, of the atoms within 3.4 Å. Charges are Bader's.", "means_over_the_cells": {"solution_energy_eV": {"r²SCAN": -0.94, "PBEsol": -1.04, "RPBE": -0.85}, "activation_energy_of_permeation_eV": {"r²SCAN": 2.22, "PBEsol": 1.89, "RPBE": 2.02}, "activation_energy_of_diffusion_eV": {"r²SCAN": 3.16, "PBEsol": 2.94, "RPBE": 2.88}, "zero-point_terms_eV": {"r²SCAN": {"activation_energy_of_diffusion": -0.03}}, "log10_of_D_in_m²_per_s": {"25 °C": {"r²SCAN": -60.0, "PBEsol": -56.2, "RPBE": -55.2, "spread": 4.9}, "100 °C": {"r²SCAN": -49.3, "PBEsol": -46.2, "RPBE": -45.4, "spread": 3.9}, "400 °C": {"r²SCAN": -30.3, "PBEsol": -28.6, "RPBE": -28.1, "spread": 2.2}}}, "methods_agree_on_the_sign_of": {"solution_energy": true, "activation_energy_of_permeation": true}, "methods'_spread_as_a_%_of_the_activation_energy_of_diffusion": 9, "by_cell": {"cell 1": {"search": "On the potential, 220 starts, 100 shakes of the lower sites and 694 rough paths gave sites at 152 places over 1 Å apart, and 66 saddles. No saddles were found to join 21 of the paths that were refined, which count by their highest points. In its further search for the lowest site, 1619 starts had the guest in a host atom's place, and that atom in a hole beside it.", "solution_energy_eV": {"r²SCAN": -0.72, "PBEsol": -0.81, "RPBE": -0.59}, "activation_energy_of_permeation_eV": {"r²SCAN": 2.52, "PBEsol": 2.42, "RPBE": 2.2}, "activation_energy_of_diffusion_eV": {"r²SCAN": 3.23, "PBEsol": 3.23, "RPBE": 2.79}, "r²SCAN": {"lowest_site": {"neighbours_Å": "N 1.43, N 1.46, Si 2.06, Ti 2.39, Ti 2.76", "charge_e": 1.09, "cell's_moment_μB": {"with_the_guest": 0.0, "glass_alone": 0.0}, "wavenumbers_per_cm": "506, 810, 962", "partial_volume_Å³": -0.3, "estimated_change_at_a_relaxed_volume_eV": 0.0, "host's_largest_move_Å": "Ti 2.57", "without_the_guest": "the glass relaxes to another state, at +0.17 eV on the searches' settings", "atoms_near": "N -0.64 0.35 -1.23; N 0.07 0.98 1.08; Si 0.42 -1.75 1.01; Ti -1.67 1.71 -0.03; Ti -1.06 -1.42 -2.11; N -2.65 0.30 1.19; N 1.79 -1.26 2.01; N -0.96 -1.87 2.16; Si -2.39 -1.39 1.20; N 1.84 1.49 -2.08; Ti 1.38 0.70 2.80; Ti -1.35 0.77 2.81; N -2.39 -2.13 -0.38; Ti 0.14 1.16 -3.09; N 0.39 -3.35 0.34"}, "highest_saddle": {"neighbours_Å": "N 1.50, N 1.52, Ti 2.13, Ti 2.13, Ti 2.27, Ti 2.34, Ti 2.47, Ti 2.65", "charge_e": 0.5, "cell's_moment_μB": {"with_the_guest": 0.0, "glass_alone": 0.0}, "wavenumbers_per_cm": "552, 696, 894", "partial_volume_Å³": 15.4, "estimated_change_at_a_relaxed_volume_eV": -0.12, "host's_largest_move_Å": "Ti 0.76", "without_the_guest": "the glass relaxes to another state, at +0.08 eV on the searches' settings", "atoms_near": "N 0.85 -0.29 -1.21; N 0.73 0.74 1.12; Ti -1.10 1.66 0.73; Ti 1.02 -1.87 -0.03; Ti 1.56 1.54 -0.57; Ti -1.14 0.21 -2.03; Ti -1.80 -1.58 0.62; Ti -0.12 -0.33 2.62; N -2.03 0.18 1.89; N -1.96 1.72 -1.02; N -1.77 -1.80 -1.46; N -0.28 -3.18 0.40; Ti 2.46 0.87 2.07; N 0.61 3.28 -0.25"}, "total_energies_over_the_lowest_site's_on_the_searches'_settings_eV": {"an_even_sample_of_the_places": [["2 N, 4 Ti", 1.66], ["1 N, 1 Si, 5 Ti", 2.19], ["2 N, 4 Ti", 2.35], ["1 N, 6 Ti", 2.45], ["2 N, 3 Ti", 2.6], ["2 N, 4 Ti", 2.89], ["3 N, 1 Si, 3 Ti", 3.26], ["2 N, 6 Ti", 3.58], ["3 N, 4 Ti", 4.01], ["1 N, 4 Ti", 4.94]], "one_period_of_the_chain": [{"from": "2 N, 5 Ti", "site_eV": 2.85, "jump_Å": 0.3, "through": "2 N, 5 Ti", "converged_saddle_eV": 3.42}, {"from": "2 N, 6 Ti", "site_eV": 1.16, "jump_Å": 1.2, "through": "2 N, 4 Ti", "top_eV": 2.36}, {"from": "3 N, 3 Ti", "site_eV": 1.73, "jump_Å": 1.0, "through": "2 N, 3 Ti", "top_eV": 2.36}, {"from": "2 N, 1 Si, 5 Ti", "site_eV": 2.15, "jump_Å": 0.8, "through": "2 N, 1 Si, 6 Ti", "top_eV": 2.19}, {"from": "3 N, 5 Ti", "site_eV": 1.65, "jump_Å": 0.2, "through": "3 N, 6 Ti", "top_eV": 2.3}, {"from": "3 N, 6 Ti", "site_eV": 1.85, "jump_Å": 0.9, "through": "2 N, 5 Ti", "top_eV": 2.2}, {"from": "2 N, 7 Ti", "site_eV": 2.2, "jump_Å": 0.4, "through": "2 N, 7 Ti", "top_eV": 2.53}, {"from": "3 N, 4 Ti", "site_eV": 1.35, "jump_Å": 0.7, "saddle": "none on the potential"}, {"from": "2 N, 3 Ti", "site_eV": 2.18, "jump_Å": 2.4, "through": "1 N, 3 Ti", "rough_path's_top_eV": 3.02}, {"from": "1 N, 1 Si, 3 Ti", "site_eV": 2.66, "jump_Å": 0.4, "through": "1 N, 1 Si, 3 Ti", "top_eV": 2.57}, {"from": "1 N, 1 Si, 3 Ti", "site_eV": 2.53, "jump_Å": 1.8, "through": "1 N, 4 Ti", "rough_path's_top_eV": 2.54}, {"from": "1 N, 4 Ti", "site_eV": 2.54, "jump_Å": 0.6, "saddle": "none on the potential"}, {"from": "1 N, 5 Ti", "site_eV": 1.63, "jump_Å": 1.1, "through": "1 N, 5 Ti", "top_eV": 2.43}, {"from": "2 N, 4 Ti", "site_eV": 2.08, "jump_Å": 0.5, "through": "2 N, 1 Si, 4 Ti", "top_eV": 2.04}, {"from": "2 N, 1 Si, 3 Ti", "site_eV": 2.02, "jump_Å": 1.6, "through": "1 N, 1 Si, 3 Ti", "rough_path's_top_eV": 2.72}, {"from": "2 N, 1 Si, 4 Ti", "site_eV": 2.38, "jump_Å": 0.3, "through": "2 N, 1 Si, 3 Ti", "top_eV": 2.78}, {"from": "2 N, 1 Si, 3 Ti", "site_eV": 2.65, "jump_Å": 1.1, "through": "1 N, 1 Si, 4 Ti", "top_eV": 2.75}, {"from": "2 N, 1 Si, 4 Ti", "site_eV": 1.23, "jump_Å": 1.2, "through": "1 N, 1 Si, 5 Ti", "top_eV": 1.56}, {"from": "1 N, 1 Si, 4 Ti", "site_eV": 1.2, "jump_Å": 1.4, "through": "1 N, 1 Si, 5 Ti", "top_eV": 2.7}, {"from": "1 N, 1 Si, 5 Ti", "site_eV": 2.19, "jump_Å": 1.1, "through": "1 N, 5 Ti", "top_eV": 3.16}, {"from": "2 N, 5 Ti", "site_eV": 2.74, "jump_Å": 1.9, "through": "2 N, 4 Ti", "top_eV": 3.39}, {"from": "2 N, 4 Ti", "site_eV": 2.35, "jump_Å": 1.8, "through": "2 N, 2 Ti", "rough_path's_top_eV": 3.21}, {"from": "2 N, 4 Ti", "site_eV": 2.21, "jump_Å": 0.2, "through": "2 N, 1 Si, 4 Ti", "top_eV": 2.85}, {"from": "2 N, 1 Si, 4 Ti", "site_eV": 2.71, "jump_Å": 0.8, "through": "1 N, 4 Ti", "top_eV": 3.26}, {"from": "2 N, 4 Ti", "site_eV": 2.53, "jump_Å": 0.9, "through": "2 N, 4 Ti", "top_eV": 2.86}, {"from": "2 N, 3 Ti", "site_eV": 2.7, "jump_Å": 1.5, "through": "1 N, 5 Ti", "top_eV": 3.46}]}}}, "cell 2": {"search": "On the potential, 220 starts, 100 shakes of the lower sites and 699 rough paths gave sites at 148 places over 1 Å apart, and 62 saddles. No saddles were found to join 35 of the paths that were refined, which count by their highest points. In its further search for the lowest site, 1561 starts had the guest in a host atom's place, and that atom in a hole beside it.", "solution_energy_eV": {"r²SCAN": -0.91, "PBEsol": -1.19, "RPBE": -0.89}, "activation_energy_of_permeation_eV": {"r²SCAN": 2.19, "PBEsol": 1.89, "RPBE": 2.06}, "activation_energy_of_diffusion_eV": {"r²SCAN": 3.1, "PBEsol": 3.08, "RPBE": 2.95}, "r²SCAN": {"lowest_site": {"neighbours_Å": "N 1.50, N 1.50, Si 2.10, Ti 2.40, Ti 2.81, Ti 2.96, Ti 2.97", "charge_e": 1.04, "cell's_moment_μB": {"with_the_guest": 0.0, "glass_alone": 0.0}, "wavenumbers_per_cm": "410, 730, 769", "partial_volume_Å³": -0.4, "estimated_change_at_a_relaxed_volume_eV": 0.0, "host's_largest_move_Å": "Ti 1.29", "without_the_guest": "the glass relaxes to another state, at -0.18 eV on the searches' settings", "atoms_near": "N -1.36 -0.21 -0.61; N 0.60 -0.93 1.02; Si 0.79 1.87 -0.56; Ti -1.47 -1.60 1.03; Ti -1.01 -1.70 -2.00; N 0.98 -1.85 -1.98; Ti 1.70 -0.12 -2.42; Ti 1.10 -2.76 -0.06; N -0.59 2.61 -1.30; Ti -2.02 1.41 -2.01; Ti 2.67 -0.53 1.73; N -0.96 -3.11 -0.30; N 1.25 2.95 0.67; N 1.88 1.86 -1.96"}, "highest_saddle": {"neighbours_Å": "N 1.39, Si 1.90, Si 2.14, Ti 2.15", "charge_e": -0.02, "cell's_moment_μB": {"with_the_guest": 0.0, "glass_alone": 0.0}, "wavenumbers_per_cm": "118i, 558, 1101", "partial_volume_Å³": 3.3, "estimated_change_at_a_relaxed_volume_eV": -0.01, "host's_largest_move_Å": "Ti 0.38", "without_the_guest": "the glass relaxes back", "atoms_near": "N -1.35 -0.06 0.30; Si 1.76 -0.60 -0.41; Si -0.96 1.90 -0.24; Ti -0.80 -1.79 -0.88; N 0.14 2.33 1.09; Si 0.45 1.27 2.49; N 2.70 1.01 -0.34; Ti -1.59 -1.42 1.99; N -1.01 -0.77 -2.69; N -0.32 -0.18 2.98; Si 1.93 2.22 0.67; N -0.96 -2.83 0.79; Ti -3.28 0.41 0.56"}, "total_energies_over_the_lowest_site's_on_the_searches'_settings_eV": {"an_even_sample_of_the_places": [["2 N, 1 Si, 3 Ti", 1.05], ["3 N, 1 Si, 2 Ti", 2.15], ["2 N, 1 Si, 3 Ti", 2.29], ["3 N, 5 Ti", 2.58], ["2 N, 4 Ti", 2.55], ["3 N, 6 Ti", 2.83], ["3 N, 5 Ti", 2.92], ["3 N, 4 Ti", 3.91], ["2 N, 5 Ti", 3.85], ["2 N, 6 Ti", 4.76]], "one_period_of_the_chain": [{"from": "1 N, 2 Si, 2 Ti", "site_eV": 1.78, "jump_Å": 2.2, "through": "1 N, 2 Si, 1 Ti", "converged_saddle_eV": 3.34}, {"from": "1 N, 1 Si, 2 Ti", "site_eV": 3.23, "jump_Å": 0.6, "through": "1 N, 1 Si, 2 Ti", "top_eV": 3.17}, {"from": "2 N, 2 Si, 2 Ti", "site_eV": 2.51, "jump_Å": 0.5, "through": "2 N, 1 Si, 2 Ti", "top_eV": 2.54}, {"from": "3 N, 1 Si, 2 Ti", "site_eV": 2.15, "jump_Å": 1.9, "through": "1 N, 2 Si, 2 Ti", "rough_path's_top_eV": 2.15}, {"from": "1 N, 2 Si, 2 Ti", "site_eV": 1.9, "jump_Å": 0.5, "through": "1 N, 2 Si, 2 Ti", "top_eV": 1.98}, {"from": "1 N, 3 Si, 2 Ti", "site_eV": 2.03, "jump_Å": 1.4, "through": "1 N, 4 Si, 2 Ti", "top_eV": 2.63}, {"from": "4 Si", "site_eV": 1.32, "jump_Å": 2.5, "through": "2 Si, 2 Ti", "top_eV": 3.21}, {"from": "1 N, 2 Si, 3 Ti", "site_eV": 0.83, "jump_Å": 2.6, "through": "1 N, 1 Si, 2 Ti", "rough_path's_top_eV": 1.36}, {"from": "3 N, 1 Si, 4 Ti", "site_eV": 0.76, "jump_Å": 0.7, "through": "2 N, 1 Si, 5 Ti", "top_eV": 0.9}, {"from": "2 N, 1 Si, 4 Ti", "site_eV": 0.79, "jump_Å": 2.0, "through": "2 Si, 3 Ti", "rough_path's_top_eV": 2.67}, {"from": "2 Si, 3 Ti", "site_eV": 2.3, "jump_Å": 0.4, "through": "1 N, 2 Si, 3 Ti", "top_eV": 3.02}, {"from": "1 N, 1 Si, 3 Ti", "site_eV": 2.31, "jump_Å": 0.3, "through": "1 N, 1 Si, 3 Ti", "top_eV": 2.86}, {"from": "1 N, 1 Si, 3 Ti", "site_eV": 2.61, "jump_Å": 0.4, "through": "1 N, 1 Si, 3 Ti", "top_eV": 2.58}, {"from": "1 N, 1 Si, 5 Ti", "site_eV": 2.56, "jump_Å": 1.1, "through": "1 N, 4 Ti", "top_eV": 2.82}, {"from": "2 N, 4 Ti", "site_eV": 2.63, "jump_Å": 1.6, "through": "2 N, 3 Ti", "top_eV": 2.77}, {"from": "2 N, 1 Si, 3 Ti", "site_eV": 2.37, "jump_Å": 0.9, "through": "2 N, 1 Si, 1 Ti", "top_eV": 2.44}]}}}, "cell 3": {"search": "On the potential, 220 starts, 100 shakes of the lower sites and 599 rough paths gave sites at 148 places over 1 Å apart, and 95 saddles. No saddles were found to join 19 of the paths that were refined, which count by their highest points. In its further search for the lowest site, 1587 starts had the guest in a host atom's place, and that atom in a hole beside it.", "solution_energy_eV": {"r²SCAN": -1.2, "PBEsol": -1.13, "RPBE": -1.08}, "activation_energy_of_permeation_eV": {"r²SCAN": 1.96, "PBEsol": 1.37, "RPBE": 1.81}, "activation_energy_of_diffusion_eV": {"r²SCAN": 3.16, "PBEsol": 2.49, "RPBE": 2.89}, "r²SCAN": {"lowest_site": {"neighbours_Å": "Si 1.91, Si 1.98, Ti 2.16, Ti 2.28, Ti 2.34, Ti 2.35", "charge_e": -2.39, "cell's_moment_μB": {"with_the_guest": 0.0, "glass_alone": 0.0}, "wavenumbers_per_cm": "497, 651, 800", "partial_volume_Å³": 4.7, "estimated_change_at_a_relaxed_volume_eV": -0.02, "host's_largest_move_Å": "Si 0.78", "without_the_guest": "the glass relaxes to another state, at +0.26 eV on the searches' settings", "atoms_near": "Si -1.49 1.11 0.45; Si -0.45 -1.58 -1.09; Ti 2.09 -0.54 -0.13; Ti 0.04 1.72 -1.49; Ti 0.01 -1.67 1.64; Ti 0.77 1.28 1.81; N -1.30 1.84 2.04; N -0.99 0.79 -2.78; N -1.39 2.69 -0.56; N 2.70 0.88 1.28; N -2.22 -1.72 -1.37; N 0.62 -0.13 3.13; N -3.15 0.68 0.23; N 2.07 -2.08 1.40; N -0.11 -1.77 -2.83"}, "highest_saddle": {"neighbours_Å": "N 1.50, N 1.55, Ti 2.24, Ti 2.44, Ti 2.44, Ti 2.46, Ti 2.83", "charge_e": 1.09, "cell's_moment_μB": {"with_the_guest": 0.0, "glass_alone": 0.0}, "wavenumbers_per_cm": "211, 602, 840", "partial_volume_Å³": -0.3, "estimated_change_at_a_relaxed_volume_eV": 0.0, "host's_largest_move_Å": "N 0.49", "without_the_guest": "the glass relaxes back", "atoms_near": "N -0.21 -1.40 0.49; N 0.67 1.26 0.61; N 1.39 -0.30 -1.51; Ti -1.28 1.84 0.09; Ti 0.96 1.55 -1.62; Ti -2.13 -0.85 0.85; Ti 1.60 -1.86 -0.19; Si 1.52 0.42 1.96; Ti -1.88 0.33 -2.09; N -2.82 0.47 -0.47; N 2.62 -0.58 1.13; N -1.00 2.12 -1.77; N -1.06 -1.39 -2.53; Ti -1.04 -2.76 -1.08"}, "total_energies_over_the_lowest_site's_on_the_searches'_settings_eV": {"an_even_sample_of_the_places": [["1 N, 1 Si, 4 Ti", 1.86], ["3 N, 6 Ti", 2.14], ["2 N, 5 Ti", 2.45], ["1 N, 1 Si, 4 Ti", 2.54], ["2 N, 4 Ti", 2.99], ["2 N, 5 Ti", 3.12], ["1 N, 6 Ti", 3.89], ["2 N, 2 Si, 2 Ti", 3.79], ["3 N, 4 Ti", 4.44], ["3 N, 4 Ti", 4.86]], "one_period_of_the_chain": [{"from": "2 N, 2 Si, 3 Ti", "site_eV": 2.74, "jump_Å": 1.9, "through": "2 N, 5 Ti", "converged_saddle_eV": 3.11}, {"from": "2 N, 6 Ti", "site_eV": 2.73, "jump_Å": 0.6, "through": "2 N, 6 Ti", "top_eV": 2.66}, {"from": "3 N, 5 Ti", "site_eV": 2.3, "jump_Å": 0.9, "through": "2 N, 5 Ti", "top_eV": 2.42}, {"from": "2 N, 4 Ti", "site_eV": 2.11, "jump_Å": 2.3, "through": "2 N, 3 Ti", "rough_path's_top_eV": 2.28}, {"from": "1 N, 5 Ti", "site_eV": 1.94, "jump_Å": 1.9, "through": "2 N, 4 Ti", "rough_path's_top_eV": 2.37}, {"from": "3 N, 4 Ti", "site_eV": 1.99, "jump_Å": 0.0, "through": "3 N, 4 Ti", "top_eV": 1.97}, {"from": "3 N, 4 Ti", "site_eV": 2.02, "jump_Å": 1.5, "through": "2 N, 4 Ti", "top_eV": 2.5}, {"from": "2 N, 5 Ti", "site_eV": 2.27, "jump_Å": 0.0, "through": "2 N, 5 Ti", "top_eV": 2.2}, {"from": "2 N, 5 Ti", "site_eV": 2.13, "jump_Å": 1.4, "saddle": "none on the potential"}, {"from": "1 N, 2 Ti", "site_eV": 2.95, "jump_Å": 1.3, "through": "1 N, 4 Ti", "rough_path's_top_eV": 3.16}, {"from": "1 N, 4 Ti", "site_eV": 2.15, "jump_Å": 0.0, "through": "1 N, 4 Ti", "top_eV": 2.11}, {"from": "1 N, 4 Ti", "site_eV": 2.02, "jump_Å": 0.9, "saddle": "none on the potential"}, {"from": "2 N, 2 Ti", "site_eV": 2.92, "jump_Å": 1.0, "through": "2 N, 1 Si, 2 Ti", "top_eV": 3.1}, {"from": "2 N, 1 Si, 4 Ti", "site_eV": 2.49, "jump_Å": 0.2, "through": "1 N, 1 Si, 4 Ti", "top_eV": 3.27}, {"from": "1 N, 1 Si, 4 Ti", "site_eV": 2.58, "jump_Å": 0.9, "through": "1 N, 1 Si, 2 Ti", "top_eV": 3.38}, {"from": "1 N, 1 Si, 3 Ti", "site_eV": 3.11, "jump_Å": 0.6, "through": "1 N, 1 Si, 4 Ti", "rough_path's_top_eV": 2.67}, {"from": "1 N, 1 Si, 4 Ti", "site_eV": 2.54, "jump_Å": 1.0, "through": "1 N, 4 Ti", "top_eV": 3.04}, {"from": "2 N, 4 Ti", "site_eV": 2.96, "jump_Å": 0.9, "through": "2 N, 1 Si, 3 Ti", "top_eV": 2.93}, {"from": "2 N, 1 Si, 3 Ti", "site_eV": 2.27, "jump_Å": 1.0, "through": "1 N, 2 Si, 3 Ti", "rough_path's_top_eV": 2.42}, {"from": "1 N, 2 Si, 3 Ti", "site_eV": 2.22, "jump_Å": 0.0, "through": "1 N, 2 Si, 3 Ti", "top_eV": 2.16}, {"from": "1 N, 2 Si, 3 Ti", "site_eV": 2.05, "jump_Å": 1.9, "through": "1 N, 2 Si, 3 Ti", "rough_path's_top_eV": 3.1}]}}}}, "doubts": ["Some of these results are doubtful; see the notes after them."], "notes_on_the_results": {"doubts": ["In cell 1, at the lowest site one of the host's Ti atoms has moved 2.6 Å, to another place. The search can miss lower sites of that sort, and the way to this one wasn't calculated.", "In cell 1, the motion across the highest saddle is chiefly that of the host's atoms, so the guest's own vibrations give a poor prefactor.", "In cell 2, some or all of the glass's moves at the lowest site lead, without the guest, to a state 0.23 eV lower in r²SCAN. That energy counts from the lower glass, and the values that rest on it are unsure by as much.", "In cell 2, the guest at another site set off a fall of the glass's own, of 0.59 eV in r²SCAN on the searches' settings, so this cell isn't fully settled. Counted from that lower glass, the site was less deep. That glass's own saddles weren't calculated, so the activation energies are unsure by about as much as the fall."]}, "run_times": ["r²SCAN relaxation of the glass alone, in VASP, 3 runs (120 atoms): 593 to 1,200 s each on 16 vCPUs (AMD EPYC, Intel Xeon).", "a map of the guest's sites and hops on the learned potential PET-MAD-S 1.6, 3 runs (121 atoms): 7,282 to 13,704 s each on 32 vCPUs (AMD EPYC, Intel Xeon).", "r²SCAN single points, relaxations and vibrations at the guest's sites, in VASP, 5 runs (121 atoms): 1,646 to 5,793 s each on 32 vCPUs (AMD EPYC, Intel Xeon).", "final r²SCAN single point without spin, in VASP, 12 runs (120 to 121 atoms): 968 to 1,909 s each on 32 vCPUs (AMD EPYC, Intel Xeon).", "final r²SCAN single point with spin, in VASP, 3 runs (120 atoms): 2,055 to 2,571 s each on 32 vCPUs (AMD EPYC, Intel Xeon).", "r²SCAN single points with and without spin, in VASP, 9 runs (120 to 121 atoms): 590 to 1,024 s each on 16 vCPUs (AMD EPYC, Intel Xeon).", "final PBEsol single point without spin, in VASP, 12 runs (120 to 121 atoms): 295 to 486 s each on 32 vCPUs (AMD EPYC, Intel Xeon).", "final RPBE single point without spin, in VASP, 12 runs (120 to 121 atoms): 357 to 717 s each on 32 vCPUs (AMD EPYC, Intel Xeon).", "r²SCAN relaxation of the glass with its guest taken out, in VASP, 19 runs (120 atoms): 883 to 2,352 s each on 16 vCPUs (AMD EPYC, Intel Xeon).", "r²SCAN single points, saddles and vibrations along the guest's chains of hops, in VASP, 3 runs (121 atoms): 11,552 to 15,320 s each on 32 vCPUs (AMD EPYC).", "the guest in the host's atoms' places, on the learned potential PET-MAD-S 1.6, 3 runs (121 atoms): 2,077 to 3,443 s each on 32 vCPUs (AMD EPYC, Intel Xeon).", "r²SCAN single points of the guest's gas or crystal, in VASP (12 atoms): 258 s on 16 vCPUs (AMD EPYC).", "PBEsol single points of the guest's gas or crystal, in VASP (12 atoms): 180 s on 16 vCPUs (AMD EPYC).", "RPBE single points of the guest's gas or crystal, in VASP (12 atoms): 163 s on 16 vCPUs (AMD EPYC)."]}